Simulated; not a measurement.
{"formula": "BiSbTe3", "space_group": "R3m", "property": "vacancy", "of": {"defect": "Te vacancy", "site": ["Te", "3a", 0, 0, 0.3893], "charge": 0}, "method": {"name": "r²SCAN+rVV10 supercell, relaxed in a fixed cell", "program": "dft", "known_error": "In 25 pure metals the vacancy's energy was 0.3 eV from the measured one on average and up to 1.1 eV off, and five vacancies other than O's in compounds with a gap were 0.2 to 1.1 eV too low; no alloy or metallic compound was checked, and of magnetic compounds only two oxides, whose O vacancies were 0.3 and 0.9 eV too high."}, "notes": ["It is in a supercell of 60 atoms that repeats every 13.0 Å.", "In the compound the chemical potential of Te is at most its element's, and wherever it is lower, the vacancy costs less by as much.", "Only the neutral defect was calculated, though in a crystal with a gap a charged one may cost less.", "An element's sites are numbered in the order in which the structure lists them.", "The values leave out spin–orbit coupling.", "The remaining notes are on the crystal's structure and ground state.", "Without spin–orbit coupling, the gap in r²SCAN+rVV10 of a compound of Pb, Bi or Po can be far wider than the real one, as it is in PbTe and Bi₂Te₃.", "With spin–orbit coupling a gap in r²SCAN+rVV10 is usually too narrow, so it needn't be nearer the real one than the gap without."], "values": {"formation_energy_with_its_atom_put_in_its_element_eV": 1.67, "the_same_with_no_atom_moved_eV": 1.85, "element_as": "trigonal Te (space group P3_121)", "change_of_net_moment_muB": 0.0}, "structure": {"cell": {"a": 4.338, "c": 31.251}, "sites": [["Bi", "3a", 0, 0, 0], ["Sb", "3a", 0, 0, 0.2046], ["Te", "3a", 0, 0, 0.3893], ["Te", "3a", 0, 0, 0.6006], ["Te", "3a", 0, 0, 0.8181]], "relaxed_in": "r²SCAN+rVV10", "starting_structure": "a calculated one from the Materials Project"}, "ground_state": {"method": "r²SCAN+rVV10", "program": "dft", "energy_above_hull_meV_per_atom": 2, "magnetic_order": "none"}, "notes_on_the_results": {"notes": ["Of the sites that DFT relaxed, the cheapest is Te1. The energy with no atom moved is rough, since it adds the gain by relaxing as found on the relaxation's coarser k-points.", "Relaxing moves the nearest atoms: 3 Bi by 0.04 to 0.34 Å inwards.", "The crystal's gap in r²SCAN+rVV10 is 0.49 eV, and the vacancy leaves no level deep in it, and no free electrons or holes. Its filled levels lie in the valence band or near it, so any electrons that it frees lie that low, which doesn't rule out a deep donor.", "The final run's finer k-points raised the vacancy's energy by 0.10 eV, which is included. A learned potential (PET-OMat) gave DFT its first guesses, and found no other low minimum by pushing the atoms around this vacancy. From the undistorted crystal, DFT reached the same energy. Also relaxed: Te3, 0.09 eV higher (its largest move is Sb's 0.31 Å); Te2, 0.24 eV higher (its largest move is Sb's 0.73 Å)."]}, "run_times": {"this_property": ["The learned potential PET-OMat, relaxations of a supercell with a vacancy (59 atoms, 3 defect positions): 60 s on 16 vCPUs (AMD EPYC).", "r²SCAN+rVV10 relaxation in a fixed cell, 6 runs (6 k-points): from 66 s (59 atoms, 8 steps) to 2.7 min (59 atoms, 15 steps) on 16 vCPUs (AMD EPYC), summing to 10 min.", "r²SCAN+rVV10 relaxation in a fixed cell (59 atoms, 6 k-points, 10 steps): 7 s on one H100 GPU.", "r²SCAN+rVV10 single point, 13 runs (59 atoms): from 53 s to 2.9 min (both of those: 6 k-points, spin-polarised) on 16 vCPUs, summing to 20 min.", "r²SCAN+rVV10 single point, 5 runs: from 10 s (5 atoms, 72 k-points) to 5.2 min (59 atoms, 6 k-points) on 4 vCPUs, summing to 13 min.", "r²SCAN+rVV10 single point (59 atoms, 6 k-points, spin-polarised): 5 s on one H100 GPU.", "Together these used 9.2 vCPU-hours and 12 s of an H100.", "Its runs, timed or not, include those on the perfect crystal, but not any shared ones behind its element's energy."]}}